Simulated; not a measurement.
{"formula": "Ca3Ga2Sb4", "space_group": "Pnnm", "property": "Mössbauer parameters", "of": {"nucleus": "121Sb"}, "method": {"name": "r²SCAN+rVV10", "program": "dft", "known_error": "In our tests its isomer shifts missed 16 measured ones by 0.5 mm/s on average, and its quadrupole couplings missed 83 measured ones of various elements, three of them Sb's, by 10% in the median."}, "notes": ["The parameters are for atoms at rest. Velocities are for the γ ray of 37.13 keV. The coupling is eQVzz, for the ground level's tabulated quadrupole moment Q of −543 mb (Stone, IAEA, INDC(NDS)-0833, 2021). A site's number counts its element's sites in the structure's order.", "The isomer shift is against InSb, from the density at the nucleus by a straight line that is fitted to the measured shifts of 16 sites. In our tests that line put InSb itself at +0.47 mm/s, and not at zero. How well it ranks similar crystals hasn't been tested.", "Spin–orbit coupling is left out, which can move the gradients at and beside Sb. In our tests it moved some heavy elements' by next to nothing, and Bi's in Bi₂Se₃ by over half.", "Where the asymmetry is near 1, the signs and Vzz's axis say little."], "caution": "The crystal's structure or ground state is in some doubt; see the notes after the results.", "structure": {"cell": {"a": 6.851, "b": 16.795, "c": 4.486}, "sites": [["Ca", "2a", 0, 0, 0], ["Ca", "4g", 0.2765, 0.1945, 0], ["Ga", "4g", 0.1425, 0.4107, 0], ["Sb", "4g", 0.2308, 0.8306, 0], ["Sb", "4g", 0.2409, 0.5663, 0]], "relaxed_in": "r²SCAN+rVV10", "starting_structure": "a calculated one from the Alexandria database"}, "values": {"sites": {"Sb1": {"isomer_shift_mm_per_s": 0.83, "quadrupole_coupling_mm_per_s": 9.27, "Vzz_1e21_V_per_m2": -21.2, "asymmetry": 0.85, "Vzz_axis": "at 88° to its shortest bond (to Ga)"}, "Sb2": {"isomer_shift_mm_per_s": 0.83, "quadrupole_coupling_mm_per_s": 12.22, "Vzz_1e21_V_per_m2": -27.9, "asymmetry": 0.52, "Vzz_axis": "along c"}}, "mean_isomer_shift_mm_per_s": 0.83}, "ground_state": {"method": "r²SCAN+rVV10", "program": "dft", "energy_above_hull_meV_per_atom": 30, "magnetic_order": "none"}, "notes_on_the_results": {"notes": ["By Löwdin's projections, Sb1's valence shell holds 1.53 s and 3.89 p electrons, of which the p orbital along the axis of Vzz holds 1.49 electrons, and the two across it 1.20 each on average; Sb2's valence shell holds 1.50 s and 3.83 p electrons, of which the p orbital along the axis of Vzz holds 1.49 electrons, and the two across it 1.17 each on average. These counts move charge from anions to cations, so they compare only between sites with like neighbours, and to about 0.03 electron. In our tests such counts followed large changes of a gradient, but not always those of about 10%. In a few test crystals an s electron was worth about −19 mm/s of shift, and a p electron +1.", "The remaining notes are on the crystal's structure and ground state.", "The ground state's bands, in r²SCAN+rVV10, touch or overlap only slightly, and that functional can close a real gap."]}, "run_times": {"this_property": ["r²SCAN+rVV10 single point with electric field gradients, 2 runs (18 atoms): 12 s (216 k-points) and 53 s (378 k-points) on 16 vCPUs.", "r²SCAN+rVV10 single point (18 atoms, 216 k-points): 42 s on 16 vCPUs (Intel Xeon).", "Together these used 29 vCPU-minutes."]}}